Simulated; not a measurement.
{"formula": "Cs3TlMg2I8", "space_group": "P-3m1", "property": "orbital make-up of the electronic states", "method": {"name": "r²SCAN+rVV10, with Löwdin's projections of the states", "program": "our DFT code", "known_error": "In our tests on 61 crystals, our DFT code and VASP agreed within 0.05 eV on a centre and 1 point on a share nine times in ten, but another choice of orbitals often changes a share by 10 to 60% of itself, and typically moves a centre by 0.1 eV, or by 0.3 for an early metal's d and 0.7 for a metal's p."}, "notes": ["Our DFT code projects the states on free atoms' orbitals, made orthogonal by Löwdin's method, and our own script averages over energy, so counts and shares are approximate.", "A shell's centre is the mean energy of the middle 80% of its filled states, over all its element's atoms, and its marks are the means around their 10% and 90% points. Its count includes its share of the bonds, so a formally empty shell has one too.", "Energies are from the valence-band top, and states are counted down to −17 eV. A shell may have gaps between its marks, so its centre is a mean and needn't be a level. Weight in a distant band can pull a mark far out, and the centre too.", "The shares of the highest filled and the lowest empty state are means over any states that are degenerate with them. Those within 0.3 eV can differ, since a flatter band nearby can outweigh that state.", "The rest of the states lies in shells that aren't named, such as most elements' outer s, or in no orbital, as between the atoms. At the lowest empty state it is so large that the named shells are a poor description. Most metals' empty p shells aren't projected on, so their neighbours' counts and shares take in part of that weight.", "The empty d shell of Cs isn't projected on, so the other atoms' shares take in part of that weight.", "These states are calculated without spin–orbit coupling, which would split Cs 5p, I 5p and Tl 6p.", "The remaining notes are on the crystal's structure and ground state.", "Without spin–orbit coupling, the gap in r²SCAN+rVV10 of a halide of Tl or Pb is typically about 10% too narrow.", "With spin–orbit coupling a gap in r²SCAN+rVV10 is usually too narrow, so it needn't be nearer the real one than the gap without."], "values": {"filled_shells": {"Cs 5p": {"electrons_per_atom": 6.0, "centre_eV": -7.59, "lower_mark_eV": -7.7, "upper_mark_eV": -7.4}, "Tl 6s": {"electrons_per_atom": 2.0, "centre_eV": -3.64, "lower_mark_eV": -5.0, "upper_mark_eV": -0.1}, "Tl 6p": {"electrons_per_atom": 1.0, "centre_eV": null, "lower_mark_eV": null, "upper_mark_eV": -1.3}, "I 5p": {"electrons_per_atom": 5.6, "centre_eV": -1.1, "lower_mark_eV": -2.3, "upper_mark_eV": -0.3}}, "shares_within_0.3_eV_of_the_valence_band_top_percent": {"I 5p": 87, "Tl 6s": 10, "the rest": 2}, "shares_within_0.3_eV_of_the_conduction_band_bottom_percent": {"Tl 6p": 54, "I 5p": 8, "the rest": 39}, "shares_of_the_highest_filled_state_percent": {"I 5p": 74, "Tl 6s": 23, "the rest": 2}, "shares_of_the_lowest_empty_state_percent": {"Tl 6p": 45, "I 5p": 3, "the rest": 52}}, "structure": {"cell": {"a": 8.504, "c": 10.828}, "sites": [["Cs", "1a", 0, 0, 0], ["Cs", "2d", "1/3", "2/3", 0.3995], ["Tl", "1b", 0, 0, 0.5], ["Mg", "2d", "1/3", "2/3", 0.8157], ["I", "2d", "1/3", "2/3", 0.0604], ["I", "6i", 0.1673, 0.8327, 0.7049]], "relaxed_in": "r²SCAN+rVV10", "starting_structure": "a calculated one from the Alexandria database"}, "ground_state": {"method": "r²SCAN+rVV10", "program": "our DFT code", "energy_above_hull_meV_per_atom": 66, "magnetic_order": "none"}, "notes_on_the_results": {"notes": ["Part of Tl 6p lies far down, among the s bands, which pull its lower mark down to −11.5 eV, and can pull its centre too, which comes out at −4.27 eV, so neither is given as a value.", "The highest energy at which Cs 5p holds most of the states is −7.41 eV, and the next band begins 2.35 eV above that."]}, "run_times": {"this_property": ["Our DFT code, r²SCAN+rVV10 single point with density of states (14 atoms, 48 k-points, 320-point k-mesh for the density of states): 17 s on 16 vCPUs (AMD EPYC)."]}}